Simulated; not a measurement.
{"property": "XPS core-level shifts at a defect", "host": "monoclinic HfO₂", "formula": "HfO2", "space_group": "P2_1/c", "defect": "La on a site of Hf next to Zr on a site of Hf", "symbol": "La_Hf–Zr_Hf(-1)", "charge": -1, "series": ["Core-level shifts of Zr in monoclinic HfO₂", "Core-level shifts of the host's atoms around a guest on a site of Hf next to Zr on a site of Hf in monoclinic HfO₂"], "method": "Every value is calculated by DFT, and not measured, in the plane-wave PAW program VASP 6.6.1. The cell has 144 sites, on a lattice from r²SCAN in our DFT code, with one mean-value k-point, a cutoff of 410 eV and the PAW files Hf_sv_GW, La, O and Zr_sv. The start is the lowest state of this charge in an earlier search of many sites, shapes and spins, in r²SCAN and HSE06. Its relaxation is in the meta-GGA r²SCAN, as a closed shell. That state's bonds, charges and core levels are used to choose at most three atoms, within 5.5 Å of the defect. On that structure, r²SCAN, the screened hybrid HSE06 and the GGA PBEsol give each one's binding energy as the difference of two total energies (ΔSCF), without and with a whole core hole. Its electron leaves the cell, the valence electrons relax, and the atoms and the other core electrons are held. The hole has no spin, and there is no spin–orbit coupling. Such an energy holds a constant of the PAW file, so only its shift is given, from a reference in the same supercell. Our own code aligns each cell with the perfect one by its far atoms' core levels, and takes out the potential of a charged defect's images, as Kumagai and Oba's point charges (Phys. Rev. B 89, 195205) in the crystal's calculated static permittivity. Bader charges are from critic2, with the smooth valence density summed in the whole density's basins, so they can differ from all-electron ones. The warm-ups start from neutral atoms' density, which in a charged cell draws a harmless warning from VASP's mixer (BRMIX).", "definitions": "A positive shift is to a higher binding energy. It's that between two peaks of one sample, with one Fermi level, in the limit of few defects. A defect that moves the Fermi level also moves all the peaks together, which isn't counted. A charged defect's own potential is counted, with no screening by free carriers or by a nearby defect of the other sign. The initial-state part is from the Kohn–Sham core level in the ground state, and the screening part is the rest, which is negative where the electrons screen the hole better than at the reference. The final state is the one that an SCF with a closed shell reached, and there are no satellites, widths or intensities. Few atoms lie beside a dilute defect, so a shift doesn't show that its peak could be seen. A small v is a vacancy.", "lab_check": "This method missed its lab check, whose mark was a mean miss of 25%. On 36 shifts of a host's atom with one or two known bonds changed, r²SCAN's mean miss was 0.63 eV, or 56% of the measured shifts' mean size (59% in HSE06 and 52% in PBEsol). Of the 34 that were measured at 0.3 eV or more, it gave 33 the right sign and 1 almost no shift, but it gave the smaller shift of Si–H in silicon the wrong sign. All are lines of O, C, Si, Ge or As, so no metal's line was checked, and none was measured at a lone defect in a bulk crystal. They are of the same bond at a surface, at an interface or in a film, where its strain, screening and charge differ. Our shift was too large in 13 of the 14 where our defect was charged (mostly O–H), and too small in 15 of the 22 where it was neutral. On 6 shifts between two forms of a guest, mostly in heavily doped or implanted samples, r²SCAN's mean miss was 2.55 eV (89%), with every sign right. Most of that miss is from two shifts in SiO₂ between forms of opposite charge, which it made about 2.5 times too large.", "known_error": "In our tests in r²SCAN, a cell about twice as large moved 35 shifts at 16 charged defects by a mean 0.02 eV (1.5% of their mean size) and at most 0.08, and 12 shifts at 6 neutral ones by a mean 0.04 eV (6%) and at most 0.15, at a deep defect in silicon. A cutoff of 600 eV with harder PAW files for the light elements moved 20 shifts by a mean 0.01 eV (0.7%). Like atoms' core levels in the perfect cells differ by up to 0.04 eV, and mostly by under 0.01, so a shift of under 0.1 eV means little. Searching 61 defects again, with three times the random moves, found a lower state at 7 of their 183 stable charges (4%).", "notes": ["La's own line isn't given, as charge that falls into its 4f shell splits that line.", "In our tests on a few gas molecules, this PAW file for Hf, with its frozen core, made Hf 4f shifts from the HfO₂ molecule's line about 0.3 eV (19%) larger than all-electron ΔSCF's in PySCF."], "lines": [{"line": "Zr 3d", "atom": "Zr2", "which": "the defect's own Zr", "neighbours_in_r²SCAN": "7 O at 1.97 to 2.26 Å", "Bader_charge_in_r²SCAN_e": 2.64, "against": "the line of Zr_Hf(0) in the same crystal", "shift_eV": {"r²SCAN": -0.35, "HSE06": -0.37, "PBEsol": -0.34}, "agreement_between_methods": "The three methods agree on the sign. They span 0.03 eV, or 8% of their mean size.", "parts_in_r²SCAN_eV": {"initial_state": -0.36, "screening": 0.01}, "alignment_and_images_included_in_r²SCAN_eV": -0.1, "reference_sites_in_r²SCAN": [{"neighbours": "7 O at 2.05 to 2.26 Å", "Bader_charge_e": 2.66}]}, {"line": "O 1s", "atom": "O3", "which": "the O whose bonds the defect changes most, or one of several such, which is on or near a site of its own, 2.0 Å from the nearest part of the defect", "neighbours_in_r²SCAN": "1 Zr at 1.97 Å, 1 Hf at 2.07 Å and 1 La at 2.26 Å", "Bader_charge_in_r²SCAN_e": -1.28, "against": "the line of O on the same kind of site in the perfect crystal", "shift_eV": {"r²SCAN": -0.59, "HSE06": -0.61, "PBEsol": -0.56}, "shift_from_the_mean_line_of_all_its_sites_eV": {"r²SCAN": -0.83, "HSE06": -0.87, "PBEsol": -0.8}, "agreement_between_methods": "The three methods agree on the sign. They span 0.05 eV, or 9% of their mean size.", "parts_in_r²SCAN_eV": {"initial_state": -0.52, "screening": -0.07}, "alignment_and_images_included_in_r²SCAN_eV": -0.09, "reference_sites_in_r²SCAN": [{"share": 0.5, "neighbours": "4 Hf at 2.14 to 2.25 Å", "Bader_charge_e": -1.35, "shift_from_the_mean_eV": 0.24}, {"is_this_atom's": true, "share": 0.5, "neighbours": "3 Hf at 2.04 to 2.14 Å", "Bader_charge_e": -1.29, "shift_from_the_mean_eV": -0.24}]}, {"line": "Hf 4f", "atom": "Hf17", "which": "of the Hf at and around the defect, the one with the largest initial-state shift, which is on or near a site of its own, 3.4 Å from the nearest part of the defect", "neighbours_in_r²SCAN": "7 O at 2.04 to 2.25 Å", "Bader_charge_in_r²SCAN_e": 2.63, "against": "the line of Hf in the perfect crystal", "shift_eV": {"r²SCAN": -0.35, "HSE06": -0.36, "PBEsol": -0.34}, "agreement_between_methods": "The three methods agree on the sign. They span 0.02 eV, or 6% of their mean size.", "parts_in_r²SCAN_eV": {"initial_state": -0.33, "screening": -0.02}, "alignment_and_images_included_in_r²SCAN_eV": -0.08, "reference_sites_in_r²SCAN": [{"neighbours": "7 O at 2.04 to 2.25 Å", "Bader_charge_e": 2.65}]}], "structure_in_r²SCAN": {"shape": "One La lies on a 7-fold site of Hf, with 7 O at 2.24 to 2.44 Å. One Zr lies on a 7-fold site of Hf, with 7 O at 1.97 to 2.26 Å. Those two atoms are 3.97 Å apart.", "largest_force_eV_per_Å": 0.02, "triplet_above_the_closed_shell_at_this_structure_and_k_point_eV": 4.68, "nearest_and_most_shifted_atoms": {"columns": "atom, x, y and z (Å from the defect's middle), Bader charge (e), and initial-state shift (eV; Hf 4f, O 1s and Zr 3d) from its own site in the perfect crystal, or for one of the defect's own atoms from its reference", "rows": ["La1 -1.438 -1.353 0.198 +2.13 –", "Zr2 1.438 1.353 -0.198 +2.64 -0.36", "O3 -0.300 0.467 -0.506 -1.28 -0.52", "O4 0.279 2.908 0.507 -1.30 -0.20", "O5 3.027 2.466 -1.182 -1.36 -0.14", "O6 2.093 -0.140 1.253 -1.36 -0.19", "O7 0.721 1.995 -2.165 -1.29 -0.26", "O8 0.517 -2.364 0.598 -1.29 -0.46", "O9 2.504 -0.245 -1.387 -1.36 -0.14", "O10 2.576 2.389 1.462 -1.36 -0.16", "O11 -2.269 -2.892 -1.318 -1.34 -0.37", "O12 -0.664 -0.593 2.331 -1.29 -0.48", "O13 -2.702 -2.950 1.508 -1.34 -0.31", "O14 -3.162 -0.068 1.332 -1.35 -0.46", "O15 -2.699 -0.144 -1.511 -1.35 -0.44", "Hf16 -1.037 0.932 -2.388 +2.64 -0.28", "Hf17 1.034 -1.706 2.476 +2.63 -0.33", "O18 2.712 -2.835 1.485 -1.35 -0.45"]}, "references": {"Zr_Hf(0)": "One Zr lies on a 7-fold site of Hf, with 7 O at 2.05 to 2.26 Å."}, "primitive_cell_Å": ["5.1136 0.0000 -0.0068", "0.0000 5.1816 0.0000", "-0.8647 0.0000 5.2237"], "supercell_matrix": [[-1, 2, -1], [1, 2, 1], [2, -1, -1]], "nearest_image_Å": 12.4}, "run_times": ["r²SCAN relaxation in VASP, with core levels and a triplet's single point, 2 runs (144 atoms): 491 to 817 s each on 16 vCPUs (AMD EPYC, Intel Xeon).", "r²SCAN relaxation of the perfect cell in VASP, with core levels and Bader charges (144 atoms): 341 s on 16 vCPUs (AMD EPYC).", "r²SCAN single point in VASP, and its Bader charges in critic2, 3 runs (144 atoms): 203 to 295 s each on 16 vCPUs (AMD EPYC, Intel Xeon).", "r²SCAN single points without a core hole and with each, in VASP, from a semilocal warm-up, 4 runs (144 atoms): 433 to 1,902 s each on 16 vCPUs (AMD EPYC, Intel Xeon).", "HSE06 single point without a core hole, in VASP, from a semilocal warm-up, 3 runs (144 atoms): 1,096 to 2,370 s each on 16 vCPUs (AMD EPYC, Intel Xeon).", "HSE06 single point with a core hole, in VASP, from a semilocal warm-up, 7 runs (144 atoms): 1,254 to 3,520 s each on 16 vCPUs (AMD EPYC, Intel Xeon).", "PBEsol single points without a core hole and with each, in VASP, from a semilocal warm-up, 4 runs (144 atoms): 370 to 1,071 s each on 16 vCPUs (AMD EPYC).", "PBEsol single point without a core hole, in VASP, from a semilocal warm-up (144 atoms): 222 s on 16 vCPUs (AMD EPYC)."]}